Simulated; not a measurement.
{"material": "amorphous Hf₅₄La₄₆ oxide", "nominal_atomic_percent": {"Hf": 19.49, "La": 16.61, "O": 63.9}, "how_its_cells_were_made": "The learned potential PET-MAD-S 1.6 cooled 6 melts of about 97 atoms (starting temperature 4200 to 4500 K) at 96 to 280 K/ps, with its pressure corrected to DFT's, to 45% of their starting temperature, and then to 300 K in a few ps. VASP, in r²SCAN+rVV10 without spin, then relaxed each glass's atoms and volume at 0 K. Springs kept the hot anions from pairing. So fast a quench leaves more disorder than a real glass has, and the composition may really crystallise or unmix.", "cell": "Number 6 of 6. One cell's values scatter about the glass's.", "atoms_in_the_cell": {"Hf": 19, "La": 16, "O": 62}, "structure": {"method": "A learned potential's quench, last relaxed in r²SCAN+rVV10 by our DFT code.", "cubic_cell_side_angstrom": 11.142, "positions_angstrom": {"Hf": [[7.53, 0.36, 9.29], [7.43, 5.13, 7.97], [1.96, 4.48, 6.76], [0.28, 1.74, 0.99], [0.8, 10.0, 2.19], [5.24, 5.07, 5.65], [9.66, 1.05, 4.06], [4.73, 5.88, 9.18], [6.16, 3.22, 10.8], [7.4, 2.26, 6.01], [8.11, 6.4, 11.13], [1.22, 3.58, 3.35], [5.43, 9.31, 10.25], [11.1, 6.93, 8.77], [9.57, 3.09, 9.29], [10.3, 6.6, 2.49], [4.43, 9.1, 2.82], [6.23, 0.83, 2.73], [0.46, 1.61, 7.2]], "La": [[1.99, 7.28, 4.34], [2.38, 7.59, 0.17], [1.96, 3.89, 10.24], [8.39, 9.86, 1.18], [0.09, 10.37, 9.71], [10.47, 9.35, 5.72], [4.35, 1.76, 8.02], [4.34, 4.8, 2.13], [8.17, 8.3, 8.39], [6.31, 10.25, 5.88], [7.34, 7.27, 4.1], [2.95, 9.34, 7.69], [8.46, 3.66, 2.19], [2.88, 0.81, 4.53], [9.84, 5.11, 5.7], [3.41, 0.5, 0.41]], "O": [[8.86, 10.21, 9.88], [4.34, 2.44, 10.41], [5.74, 5.44, 3.75], [3.2, 5.4, 5.48], [8.54, 4.73, 9.76], [6.69, 4.91, 0.73], [10.57, 7.34, 4.47], [6.52, 9.89, 2.78], [1.73, 9.89, 0.4], [2.37, 2.39, 6.88], [7.35, 5.43, 5.89], [1.61, 8.85, 5.91], [4.01, 10.75, 9.44], [8.7, 2.89, 4.6], [9.56, 5.38, 1.07], [0.18, 0.89, 5.34], [3.1, 3.1, 3.71], [8.58, 7.64, 1.97], [0.55, 7.99, 1.9], [0.9, 5.47, 3.05], [3.67, 7.17, 2.43], [10.12, 2.87, 0.03], [9.9, 1.2, 8.42], [8.46, 3.4, 7.41], [10.38, 8.75, 7.93], [5.4, 6.19, 7.27], [4.21, 7.84, 9.43], [5.88, 4.1, 9.01], [1.4, 1.43, 10.51], [3.83, 5.41, 10.99], [8.94, 5.46, 3.59], [0.76, 6.03, 7.06], [10.56, 11.03, 0.88], [1.67, 3.34, 1.35], [6.42, 11.09, 10.95], [0.26, 3.46, 8.3], [0.62, 3.71, 5.35], [3.24, 4.7, 8.33], [5.94, 2.54, 1.66], [6.44, 9.86, 8.45], [4.34, 9.27, 0.78], [8.01, 8.62, 5.9], [6.67, 1.12, 7.57], [5.59, 3.26, 6.28], [1.55, 0.78, 2.41], [4.31, 0.14, 2.72], [9.59, 7.37, 10.16], [9.22, 6.2, 7.71], [10.65, 2.52, 2.85], [4.08, 11.09, 6.38], [7.02, 8.3, 11.03], [5.15, 8.49, 4.61], [1.38, 8.34, 9.24], [2.48, 9.53, 3.36], [8.49, 0.45, 5.59], [1.3, 11.14, 7.84], [6.12, 1.27, 4.6], [10.26, 10.3, 3.42], [8.26, 1.01, 2.5], [6.79, 6.5, 9.39], [7.72, 2.19, 10.13], [0.94, 5.92, 10.21]]}}, "density": {"method": "The volume that VASP's r²SCAN+rVV10 gave after the learned potential's quench.", "known_error": "It was 4% from the measured density (root mean square) in 45 oxide glasses and dense films.", "g_per_cm3": 7.93}, "thermal_conductivity": {"method": "Calculated by the harmonic theory of Allen and Feldman, in r²SCAN+rVV10 without spin, by our plane-wave PAW DFT code. That relaxed the cell's atoms again at its volume, to 0.003 eV/Å, and found its force constants by perturbation theory, at 500 eV and Γ. They were interpolated to 4×4×4 wavevectors, with the long-ranged forces of the Born charges. A mode's diffusivity sums its couplings to the others by the heat flux, and we gave that sum's delta function a Gaussian's standard deviation of 1 meV, which is four spacings of the lower half of the modes. The modes have Bose–Einstein statistics, and the structure is frozen at every temperature. Anharmonicity, the long free paths of sound waves, any electrons' heat and a film's interfaces are left out.", "known_error": "It usually reads low, and it failed its check on films. For about 55 bulk oxide glasses at room temperature, it gave a median 0.8 of the measured value, and 0.65 to 1.1 for eight in ten. About a quarter of those were measured as diffusivities, which we multiplied by our own heat capacities. For 19 oxide and nitride films the median was 0.8 too, but that range was 0.5 to 1.6, and it predicted the changes between one laboratory's films no better than assuming none. In–Zn and In–Ga–Zn oxides read 0.45 to 0.75, and no oxide of Hf or Zr could be checked. Other temperatures are nearly unchecked, and the cold values can be much lower still, as Si₃N₄'s was at 100 K.", "cautions": ["Some of these results are doubtful; see the notes after them."], "at_300_k_w_per_m_k": 0.76, "along_x_y_and_z_at_300_k_w_per_m_k": [0.769, 0.747, 0.764], "by_temperature_w_per_m_k": {"100 K": 0.406, "150 K": 0.545, "200 K": 0.645, "250 K": 0.713, "300 K": 0.76, "400 K": 0.817, "500 K": 0.848, "600 K": 0.866}, "notes_on_the_results": {"cautions": ["In this cell, the Bragg reflections are near or over our limit for a glass, so there may be some crystalline order."]}}, "dielectric_response": {"method": "Perturbation theory in r²SCAN+rVV10 by our DFT code, on a shifted 2×2×2 mesh, with the ions' part from the harmonic modes at Γ. One soft mode can dominate that part in a cell.", "known_error": "These weren't themselves checked against measurements. In 356 oxide cells both constants were a median 2% above those of a method in VASP, whose static constant erred by about 25% against measured oxides. That one was 1.6 to 1.8 times too high for five of nine films with much La or Zr, and only 0.4 to 0.6 of the four highest measured constants, those of Nb₂O₅, SrTa₂O₆, LaLuO₃ and a bismuth borate.", "electronic_dielectric_constant": 4.31, "static_dielectric_constant": 23.7, "mean_born_charges_e": {"Hf": 4.89, "La": 4.19, "O": -2.58}}, "notes_on_the_results": {"remarks": ["1 of the 6 melts showed Bragg peaks at first, and ended amorphous only when cooled again, faster."]}, "run_times": ["r²SCAN+rVV10 relaxation, perturbation theory with a field and Allen–Feldman sums in our DFT code (97 atoms): 845 s on 16 vCPUs (AMD EPYC)."]}